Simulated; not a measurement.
{"molecule": "SiEt(OMe)", "what": "The cross section and rate for the ionisation of ethyl(methoxo)silicon by electrons, with its polarisability, in the gas", "formula": "C3H8OSi", "ligands": {"Et": "ethyl", "OMe": "methoxo"}, "about": "Each species is calculated as one molecule in vacuum, in its lowest form found. Molecules are chosen to fill series, and some have never been made.", "series": ["The ions of Si(OMe)X, in the gas", "The ions of SiEtX, in the gas", "The ions of SiEt₂₋ₙ(OMe)ₙ, in the gas", "The ions of SiEt(OMe)ₙ, in the gas"], "method": {"structure": "The lowest form found of the neutral, a singlet, from starts that the learned potential OrbMol-v2 proposed. It was relaxed in ωB97X-D3(BJ), in PySCF.", "cross_section": "The binary-encounter-Bethe (BEB) model of Kim and Rudd (Phys. Rev. A 50, 3954), a formula with no fitted constant, on the binding and kinetic energies of Hartree–Fock orbitals from PySCF 2.15.1. Those are in def2-TZVP. The level with the largest share (96%) of the orbital that ωB97X-D3(BJ)'s ion lacks is moved to ωB97M-V's vertical ionisation energy, as is any that lies above that, and the others keep Hartree–Fock's energies, which are often too deep. The rates depend strongly on those levels, so they're rougher than the peak. It's the total over all the ions that a collision gives, but leaves out excitation followed by autoionisation. Orbitals of like energies are listed together. Atoms beyond Ne have that basis uncontracted, and SBKJC core potentials, after Huo and Kim (Chem. Phys. Lett. 319, 576). Ionisation from those cores is left out.", "on_G₀W₀'s_levels": "The same sum, on ωB97X-D3(BJ)'s orbitals in that basis, with their binding energies from PySCF's G₀W₀ (density-fitted, by analytic continuation), and with no level moved. Each estimates a band of the photoelectron spectrum, without spin–orbit coupling, though beyond about 20 eV a real band often breaks up into satellites. Levels that DFT puts deeper than 40 eV only keep DFT's energies, and are marked so. A level's make-up is Löwdin's, in the free atoms' orbitals.", "dipole_and_polarisability": "ωB97M-V without its VV10 term, in PySCF, with all electrons in x2c-TZVPPall and diffuse functions. The polarisability is the electronic part alone, from the dipole in small static fields."}, "checks_against_measurements": ["On 13 measured peak cross sections of main-group molecules (etchants, CO2 and halides of Si, Ga, Ge and Sn), BEB on Hartree–Fock's levels is off by a mean of 1.54 Å² (20.6%), and it misses the limits that were set beforehand (20% in values, 50% in their differences, and 85% of those with the right sign). Its mean signed error is -9.8%, and its largest is 3.71 Å². Its differences between related molecules are 38% off, and 10 of the 11 that are clearly not zero have the right sign. On those 13, BEB on G₀W₀'s levels is off by 22.7%, and misses the limits too. On 7 more (alcohols, oxides of nitrogen and C2H2), which are too few to judge, the two are off by 12.5% and 20.6%, or 16.1% and 19.5% with a rough value for SiMe4.", "The rates, and the cross sections away from the peak, aren't checked.", "On 240 measured photoelectron bands up to 20 eV, of 50 small closed-shell molecules with no metal (matched in order), G₀W₀ is off by a mean of 0.24 eV (1.6%) and at most 1.0 eV, which passes the limit of 3% that was set beforehand. On 58 measured first bands of closed shells, many with heavy atoms, G₀W₀ is off by a mean of 0.15 eV (1.3%) and at most 0.5 eV, which passes the limit of 3% that was set beforehand. Radicals' aren't checked.", "On 16 measured polarisabilities (of hydrides, halides, three metallocenes and OsO4), ωB97M-V is off by a mean of 0.31 Å³ (3.6%), which passes the limit of 6% that was set beforehand, as do its trends. It had no case like this one, so this counts as unchecked."], "vertical_ionisation_energy_eV": {"ωB97M-V": 8.19, "PBE0-D3(BJ)": 8.01, "r²SCAN-D4": 7.9, "B2GP-PLYP-D3(BJ)": 8.09, "CCSD(T)": 8.26}, "Hartree–Fock_orbitals_[binding_eV,kinetic_eV,electrons]": [[8.4, 20.8, 2, "moved to the ionisation energy"], [12.4, 34.1, 2], [12.6, 47.7, 2], [13.1, 27.5, 2], [13.6, 40.0, 2], [14.3, 30.1, 2], [15.2, 31.0, 2], [16.1, 23.9, 2], [17.1, 35.9, 4], [18.9, 39.6, 2], [22.8, 32.2, 2], [25.3, 41.2, 2], [27.5, 33.7, 2], [36.8, 69.1, 2], [305.6, 436.0, 6], [559.4, 794.4, 2]], "BEB_cross_section_Å²": {"10 eV": 0.508, "12 eV": 1.03, "15 eV": 2.24, "20 eV": 5.05, "30 eV": 9.22, "50 eV": 12.6, "70 eV": 13.3, "100 eV": 12.8, "200 eV": 10.1, "500 eV": 5.89, "1000 eV": 3.56}, "its_peak": {"eV": 72, "Å²": 13.3}, "BEB_rate_coefficient_for_Maxwellian_electrons_m³_per_s": {"kT = 2 eV": {"value": 5.8e-16, "with_the_methods'_highest_and_lowest_ionisation_energies": [5.6e-16, 6.9e-16]}, "kT = 3 eV": {"value": 3.6e-15, "with_the_methods'_highest_and_lowest_ionisation_energies": [3.5e-15, 4e-15]}, "kT = 5 eV": {"value": 2e-14, "with_the_methods'_highest_and_lowest_ionisation_energies": [2e-14, 2.1e-14]}, "kT = 10 eV": {"value": 9.5e-14, "with_the_methods'_highest_and_lowest_ionisation_energies": [9.5e-14, 9.8e-14]}}, "on_G₀W₀'s_levels": {"G₀W₀_levels_[binding_eV,kinetic_eV,electrons,make-up]": [[8.4, 23.8, 2, "41% Si 3p, 26% Si 3s"], [11.5, 49.6, 2, "61% O 2p"], [11.6, 40.5, 2, "35% C 2p, 31% O 2p"], [12.5, 27.9, 2, "51% C 2p, 45% H 1s"], [12.6, 38.0, 2, "40% C 2p, 22% O 2p"], [13.5, 29.9, 2, "66% C 2p"], [14.3, 32.5, 2, "57% C 2p, 25% H 1s"], [15.1, 24.5, 2, "64% C 2p, 31% H 1s"], [15.8, 34.0, 4, "46% C 2p, 28% O 2p"], [17.3, 38.9, 2, "39% O 2p, 28% C 2p"], [20.3, 32.9, 2, "37% C 2s, 34% H 1s"], [22.6, 42.7, 2, "39% C 2s, 30% H 1s"], [24.0, 34.4, 2, "59% C 2s, 27% H 1s"], [31.2, 69.2, 2, "66% O 2s"], [279.7, 435.5, 6, "99% C 1s", "DFT's"], [523.1, 793.8, 2, "100% O 1s", "DFT's"]], "BEB_cross_section_Å²": {"10 eV": 0.401, "12 eV": 0.942, "15 eV": 2.49, "20 eV": 5.75, "30 eV": 10.4, "50 eV": 13.9, "70 eV": 14.6, "100 eV": 14.1, "200 eV": 11.0, "500 eV": 6.39, "1000 eV": 3.86}, "its_peak": {"eV": 70, "Å²": 14.6}, "BEB_rate_coefficient_for_Maxwellian_electrons_m³_per_s": {"kT = 2 eV": 5.5e-16, "kT = 3 eV": 3.7e-15, "kT = 5 eV": 2.2e-14, "kT = 10 eV": 1.1e-13}, "agreement": "Its first level, at 8.37 eV, is 2% above ωB97M-V's vertical ionisation energy. Its peak is 10% above that on Hartree–Fock's levels, and its rate at kT = 3 eV is 4% above theirs."}, "in_ωB97M-V": {"dipole_moment_D": 0.67, "mean_polarisability_Å³": 11.4}, "atoms_in_ωB97X-D3(BJ)_Å": "Si 0.000 0.000 0.000; C -1.805 1.385 -1.891; C -1.457 1.132 -0.424; H -2.040 0.444 -2.411; H -0.956 1.836 -2.428; H -2.671 2.059 -2.000; H -2.321 0.705 0.126; H -1.256 2.082 0.112; C 1.542 -1.310 -1.789; O 0.456 -0.433 -1.531; H 2.292 -0.791 -2.407; H 1.178 -2.189 -2.343; H 2.023 -1.650 -0.854", "run_times": ["ωB97X-D3(BJ) relaxations of a neutral species, with its vibrations, and its single points in four functionals and with spin–orbit coupling, and its ions at that structure, its Hartree–Fock orbitals and its dipole in small fields, in PySCF (13 atoms): 377 s on 4 vCPUs (AMD EPYC).", "ωB97X-D3(BJ) single points of a neutral and its cation, with the neutral's Hartree–Fock orbitals and G0W0 levels, in PySCF (13 atoms): 66 s on 4 vCPUs (Intel Xeon)."]}